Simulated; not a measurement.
{"formula": "Ta3PtN", "space_group": "P2_1/m", "property": "electric field gradients and quadrupole couplings", "method": {"name": "r²SCAN", "program": "dft", "known_error": "In our tests on 74 crystals, 83 quadrupole couplings of various elements lay typically 10% from the measured ones, and within 25% four times in five, though small ones can be far off."}, "notes": ["The gradients are for atoms at rest. Vzz is the tensor's principal value of largest size. A coupling is the size of eQVzz/h, for the isotope's tabulated quadrupole moment Q (Stone, IAEA, INDC(NDS)-0833, 2021). A site's number counts its element's sites in the structure's order.", "Spin–orbit coupling is left out, which can move the gradients at and beside Ta and Pt. In our tests it moved some heavy elements' by next to nothing, and Bi's in Bi₂Se₃ by over half."], "caution": "Some of these results are doubtful; see the notes after them.", "values": {"sites": {"Ta1": {"Vzz_1e21_V_per_m2": -10.0, "asymmetry": 0.42, "isotope": "181Ta", "quadrupole_coupling_size_MHz": 767, "highest_NQR_line_MHz": 161}, "Ta2": {"Vzz_1e21_V_per_m2": 9.31, "asymmetry": 0.58, "isotope": "181Ta", "quadrupole_coupling_size_MHz": 714, "highest_NQR_line_MHz": 148}, "Ta3": {"Vzz_1e21_V_per_m2": 8.99, "asymmetry": 0.95, "isotope": "181Ta", "quadrupole_coupling_size_MHz": 689, "highest_NQR_line_MHz": 133}, "Pt": {"Vzz_1e21_V_per_m2": null}, "N": {"Vzz_1e21_V_per_m2": 0.17, "asymmetry": 0.35, "Vzz_axis": "at 50° to its shortest bond (to Ta)", "isotope": "14N", "quadrupole_coupling_size_MHz": 0.084, "highest_NQR_line_MHz": 0.07}}}, "structure": {"cell": {"a": 5.967, "b": 3.071, "c": 7.958, "beta": 90.52}, "sites": [["Ta", "2e", 0.1342, 0.25, 0.1305], ["Ta", "2e", 0.6387, 0.25, 0.1482], ["Ta", "2e", 0.6472, 0.25, 0.5955], ["Pt", "2e", 0.1166, 0.25, 0.6309], ["N", "2e", 0.6156, 0.25, 0.8688]], "relaxed_in": "r²SCAN", "starting_structure": "a calculated one from the Alexandria database"}, "ground_state": {"method": "r²SCAN", "program": "dft", "energy_above_hull_meV_per_atom": 96, "magnetic_order": "none"}, "notes_on_the_results": {"notes": ["In 10²¹ V/m², Vzz comes out as +16.4 (asymmetry 0.19) at Pt. That isn't given as a value, since it's what is left of large parts that cancel, on which our codes have disagreed.", "By Löwdin's projections, N's p orbital along the axis of Vzz holds 1.38 electrons, and the two across it 1.40 each on average. These counts move charge from anions to cations, so they compare only between sites with like neighbours, and to about 0.03 electron. In our tests an imbalance of under 0.2 electron followed the gradient poorly.", "At Ta1, Ta2 and Ta3, a coarser mesh of k-points may change the gradient by up to a quarter, or by 0.04 × 10²¹ V/m² where it is small.", "Where the asymmetry is near 1, Vzz's sign and axis say little."]}, "run_times": {"this_property": ["r²SCAN single point with electric field gradients, 2 runs (10 atoms): 29 s (1,260 k-points) and 60 s (2,660 k-points) on 16 vCPUs (Intel Xeon).", "r²SCAN single point (10 atoms, 560 k-points): 19 s on 16 vCPUs (Intel Xeon).", "Together these used 29 vCPU-minutes."]}}